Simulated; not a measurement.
{"formula": "SrCaZnP2", "space_group": "Cmc2_1", "property": "point defect", "of": {"defect": "Zn vacancy"}, "method": {"name": "DD-RSH-CAM supercell at one k-point, with the atoms held where r²SCAN left them after a search in PBEsol, and corrected for its size", "program": "VASP 6.6.1, with our DFT code for the band gap and the permittivities, and pydefect 0.10.1 for the correction"}, "notes": ["Charges from +2 to −2 were calculated, in a supercell of 50 atoms whose images lie 11.0 Å apart. There, at one mean-value k-point, away from Γ, VASP relaxed 22 defect structures with PBEsol, and then, with r²SCAN, the best at each charge that the defect held. A relaxation stops, often at its first step in the second functional, once it is predicted to gain under 4 meV more in the first or 8 meV in the second, and that gain is counted. One that runs out of steps may have up to 50 meV left. The size correction (after Kumagai and Oba) uses a static permittivity of 15.1 to 17.3 by axis.", "At a charge of 0 or above, the vacancy's holes can bond the anions around it in many ways. So further starting structures brought those anions together, or moved one towards the empty site. The most promising new structures, if any, were also relaxed in r²SCAN, and count where it finds them clearly lower. A still lower one isn't ruled out.", "Only the nearest neighbours are listed, so longer bonds may be left out."], "structure": {"cell": {"a": 4.075, "b": 16.369, "c": 7.348}, "sites": [["Sr", "4a", 0, 0.0315, 0], ["Ca", "4a", 0, 0.2065, 0.33], ["Zn", "4a", 0, 0.3789, 0.1061], ["P", "4a", 0, 0.171, 0.7285], ["P", "4a", 0, 0.4235, 0.7988]], "relaxed_in": "r²SCAN", "starting_structure": "a calculated one, made by putting other elements into a structure from the Materials Project or the Crystallography Open Database and relaxing it with the learned potential PET-OMat"}, "values": {"host_band_gap_eV": 1.22, "stable_charges": [2, -2], "transition_levels": [{"charges": "+2/-2", "above_valence_band_eV": 0.31, "below_conduction_band_eV": 0.91}]}, "ground_state": {"method": "r²SCAN", "program": "our DFT code", "energy_above_hull_meV_per_atom": 62, "magnetic_order": "none"}, "notes_on_the_results": {"notes": ["VASP then ran DD-RSH-CAM on five of the defect's structures and on the perfect cell, with the atoms held. Those are the states that were stable in r²SCAN or might become so, and the hybrid hasn't tested any other charge. The valence-band top is the perfect cell's highest level, moved by r²SCAN's step from its k-point to the true top, and the gap of 1.2 eV is DD-RSH-CAM's by our DFT code. DD-RSH-CAM's share of exact exchange falls from 100% at short range to 12% at long range, which is the inverse of the crystal's electronic permittivity, and is half way between at 0.4 Å.", "As the Fermi level rises through the gap, the defect's charge goes from +2 to −2. (+2/−2) lies 0.31 eV above the valence-band top and 0.91 eV below the conduction-band bottom. It takes more than one electron at once (negative U), and there the charge +1 lies 0.26 eV higher, 0 lies 0.25 eV higher and −1 lies 0.19 eV higher.", "Counting from the valence-band top, the study from r²SCAN's energies, in HSE06's gap of 1.0 eV, has (+2/−2) at 0.18 eV. That puts (+2/−2) 0.82 eV below HSE06's conduction-band bottom.", "At a charge of −2, its 3 nearest P (at first 2.37 Å away) move by 0.1 to 0.3 Å outwards. At a charge of +2, one P atom nearby moves 2.1 Å, into the empty site, and then has 2 P at 2.29 Å.", "The remaining notes are on the crystal's structure and ground state.", "The crystal lies 62 meV per atom above another structure of this formula, one from OQMD in space group Cmc2_1 too but with its atoms arranged differently.", "At its size, the gap in r²SCAN is typically 20 to 40% too narrow, by our tests, and can be under half the real one."], "on_the_method": {"known_error": "This sort of defect wasn't checked systematically, but donors' levels deeper than 0.1 eV were 0.4 eV from measured ones on average, and anion vacancies' 0.2 eV."}}, "run_times": {"this_property": ["Our DFT code, r²SCAN DFPT permittivity and Born charges with their ground state (10 atoms, 120 k-points, 630-point k-mesh for the density and further k-points of its own for the field's response): 76 s on 16 vCPUs (AMD EPYC).", "Our DFT code, RPA@r²SCAN dielectric matrix at one q-point with its ground state (10 atoms, 4 k-points, 1,022 empty bands, 150 eV screening cutoff): 24 s on 16 vCPUs (AMD EPYC).", "Our DFT code, DD-RSH-CAM single point (10 atoms, 80 k-points): 84 s on 16 vCPUs (AMD EPYC).", "Our DFT code, DD-RSH-CAM's screened stand-in single point with band energies (10 atoms, 80 k-points, bands at 2 k-points): 1.8 min on 16 vCPUs (AMD EPYC).", "Our DFT code, r²SCAN single point (10 atoms, 48 k-points): 10 s on 4 vCPUs (AMD EPYC).", "Our DFT code, HSE06 single point with band energies (10 atoms, 80 k-points, bands at 2 k-points): 1.7 min on 16 vCPUs (AMD EPYC).", "Our DFT code, r²SCAN single point with band energies (10 atoms, 80 k-points, bands at 4 k-points): 14 s on 4 vCPUs (AMD EPYC).", "Our DFT code, r²SCAN DFPT Γ-point phonons, permittivity and Born charges with their ground state (10 atoms, 120 k-points, 630-point k-mesh for the density and further k-points of its own for the field's response): 1.8 min on 16 vCPUs (AMD EPYC).", "pydefect, finite-size charge corrections, 24 runs: 2 to 5 s each on 4 vCPUs, summing to 57 s.", "Its runs, timed or not, include those on the perfect crystal, and the semilocal search for the defect's structures."]}}